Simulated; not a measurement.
{"formula": "HoRu3B2", "space_group": "P6/mmm", "property": "Mössbauer parameters", "of": {"nucleus": "99Ru"}, "method": {"name": "r²SCAN", "program": "our DFT code", "known_error": "In our tests its isomer shifts missed 11 measured ones by 0.06 mm/s on average, of a range of 1.9."}, "notes": ["The parameters are for atoms at rest. Velocities are for the γ ray of 89.4 keV. The coupling is eQVzz, for the excited level's tabulated quadrupole moment Q of +231 mb (Stone, IAEA, INDC(NDS)-0833, 2021).", "The isomer shift is against Ru metal, from the density at the nucleus by a straight line that is fitted to the measured shifts of 11 sites. Four of those are complex ions, which we calculated in salts of our own choice. We haven't compared this nucleus's calculated couplings with measured ones. Any hyperfine field from the 4f moments of Ho is left out.", "The remaining notes are on the crystal's structure and ground state.", "Ho is calculated as trivalent, with its 4f electrons held in the core, so their moment and levels are left out. Its PAW file is pslibrary's, regenerated with an added f projector that was set by agreement with VASP."], "structure": {"cell": {"a": 5.461, "c": 3.014}, "sites": [["Ho", "1a", 0, 0, 0], ["Ru", "3g", 0.5, 0, 0.5], ["B", "2c", "1/3", "2/3", 0]], "relaxed_in": "r²SCAN", "starting_structure": "a measured one from the Crystallography Open Database"}, "values": {"sites": {"Ru": {"isomer_shift_mm_per_s": -0.16, "quadrupole_coupling_mm_per_s": -0.53, "Vzz_1e21_V_per_m2": -6.79, "asymmetry": 0.76, "Vzz_axis": "at right angles to c"}}}, "ground_state": {"method": "r²SCAN", "program": "our DFT code", "energy_above_hull_meV_per_atom": 0, "magnetic_order_without_4f_moments": "none"}, "notes_on_the_results": {"notes": ["By Löwdin's projections, Ru's d orbitals hold 7.24 electrons, and dxy + dx²−y² − (dxz + dyz)/2 − dz² is +0.27, with z along the axis of Vzz. These counts move charge from anions to cations, so they compare only between sites with like neighbours, and to about 0.03 electron. A positive imbalance makes Vzz more positive, but uneven p orbitals, which aren't counted, often outweigh it."]}, "run_times": {"this_property": ["Our DFT code, r²SCAN single point with electric field gradients, 2 runs (6 atoms): 17 s (3,024 k-points) and 27 s (6,075 k-points) on 4 vCPUs (AMD EPYC).", "Our DFT code, r²SCAN single point (6 atoms, 1,296 k-points): 12 s on 4 vCPUs (AMD EPYC).", "Together these used 3.7 vCPU-minutes."]}}